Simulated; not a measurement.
{"formula": "Li3DyHo2Te6", "space_group": "C2/m", "property": "relaxed structure and formation energy", "method": {"name": "r²SCAN+rVV10", "program": "our DFT code"}, "notes": ["A learned potential took the relaxation's first steps, and DFT finished it. No distortion of lower symmetry was looked for, except any that an order of spins or orbitals brings, so the crystal may be unstable against one.", "The values with spin–orbit coupling rest on a further run, with no atom moved. All the others leave it out. In our tests on six compounds, our DFT code and VASP differed by 0.01 eV per atom on average in the coupling's effect on the formation energy.", "The hull is built from a list of measured and predicted phases of these elements, in the same method. Most of those were relaxed by a learned potential and then loosely by DFT, which in a few left the potential's cell as it was.", "A label such as Li1 counts that element's sites, in the structure's order.", "The formation energy is relative to bcc Li, hcp Dy (taken without spin, though weak 5d moments would lower that metal by about 20 meV per atom in r²SCAN with 4f frozen), hcp Ho (taken without spin, though weak 5d moments would lower that metal by about 20 meV per atom in r²SCAN with 4f frozen) and trigonal Te.", "Our list of phases has no other structure of this formula, so none was compared.", "Dy and Ho are calculated as trivalent, with their 4f electrons held in the core, so those moments and levels are left out. Their PAW files are pslibrary's, regenerated with an added f projector that was set by agreement with VASP.", "Holding 4f in the core leaves false steps in formation energy from one lanthanide to the next. The energy above the hull mostly cancels these steps. A frozen 4f shell overstates the lanthanides' contraction. In our r²SCAN tests against measured cells, insulators' volumes were typically 2% too large with Pr or Nd and 1 to 2% too small with Dy to Tm, against 0.5% too large with Y, La or Lu.", "The gap in r²SCAN+rVV10 is typically 20 to 30% too narrow, by our tests.", "With spin–orbit coupling a gap in r²SCAN+rVV10 is usually too narrow, so it needn't be nearer the real one than the gap without.", "Its values with spin–orbit coupling are our DFT code's without it, plus the changes that VASP finds in r²SCAN, since our DFT code can't add it with our PAW files that hold 4f electrons in the core."], "structure": {"cell": {"a": 7.452, "b": 12.908, "c": 7.432, "beta": 109.48}, "sites": [["Li", "2a", 0, 0, 0], ["Li", "4g", 0, 0.3335, 0], ["Dy", "2d", 0, 0.5, 0.5], ["Ho", "4h", 0, 0.1667, 0.5], ["Te", "4i", 0.2502, 0, 0.7541], ["Te", "8j", 0.2483, 0.1672, 0.246]], "relaxed_in": "r²SCAN+rVV10", "before_relaxation": {"source": "a calculated one from the Alexandria database", "space_group": "C2/m", "cell": {"a": 7.504, "b": 12.998, "c": 7.487, "beta": 109.52}, "sites": [["Li", "2a", 0, 0, 0], ["Li", "4g", 0, 0.3334, 0], ["Dy", "2d", 0, 0.5, 0.5], ["Ho", "4h", 0, 0.1667, 0.5], ["Te", "4i", 0.2506, 0, 0.7547], ["Te", "8j", 0.248, 0.1671, 0.2454]]}}, "values": {"formation_energy_eV_per_atom": -1.521, "energy_above_hull_meV_per_atom": 0, "band_gap_eV": 1.24, "gap_is_direct": false, "least_direct_gap_eV": 1.89, "density_g_per_cm3": 6.3, "volume_Å3_per_atom": 28.08, "magnetic_order_without_4f_moments": "none", "formation_energy_with_spin_orbit_eV_per_atom": -1.506, "band_gap_with_spin_orbit_eV": 0.94, "least_direct_gap_with_spin_orbit_eV": 1.76, "dimensions_of_bonding": 3, "is_polar": false, "nearest_neighbours_Å": {"Li–Te": 3.01, "Ho–Te": 3.05, "Dy–Te": 3.06}, "neighbours": {"Li1": "6 Te (2 at 3.01 and 4 at 3.03 Å) [LiTe₆ octahedron]", "Li2": "6 Te (4 at 3.02 and 2 at 3.03 Å) [LiTe₆ octahedron]", "Dy": "6 Te at 3.06 Å [DyTe₆ octahedron]", "Ho": "6 Te at 3.05 Å [HoTe₆ octahedron]", "Te1": "3 Li (1 at 3.01 and 2 at 3.03 Å), 2 Ho at 3.05 Å and 1 Dy at 3.06 Å", "Te2": "3 Li (2 at 3.02 and 1 at 3.03 Å), 2 Ho at 3.05 Å and 1 Dy at 3.06 Å"}, "lowest_mixture_of_other_formulas": [{"formula": "LiHoTe2", "space_group": "R-3m", "share_of_atoms": 0.667, "formation_energy_eV_per_atom": -1.518, "structure_is_by_analogy": true}, {"formula": "LiDyTe2", "space_group": "R-3m", "share_of_atoms": 0.333, "formation_energy_eV_per_atom": -1.525, "structure_is_by_analogy": true}], "energy_above_that_mixture_meV_per_atom": 0}, "notes_on_the_results": {"notes": ["Through its 6 Te, each Li shares edges with 6 Li, 2 Dy and 4 Ho, and corners with 2 Dy and 4 Ho. Through its 6 Te, Dy shares edges with 6 Li and 6 Ho, and corners with 6 Li. Through its 6 Te, Ho shares edges with 6 Li, 3 Dy and 3 Ho, and corners with 6 Li.", "No moments survive from a start with parallel spins.", "The band gap is indirect, from a point near k = (0, 0.11, 0) to the zone-boundary point k = (0.5, 0.5, −0.5). The least direct gap lies at a point near k = (0, 0.74, 0). Here k is in the reciprocal axes of the conventional cell.", "In VASP's r²SCAN, the gap with spin–orbit coupling is 0.98 eV, against 1.27 eV without it. Its band edges weren't searched for again with spin–orbit coupling, so its gap with that may be too wide."], "on_the_method": {"known_error": "On compounds with a large volume per atom in our tests, it missed measured formation enthalpies by 0.06 eV per atom and volumes by 1.7% on average. Its competing phases and elements may have used any of our builds. Put on one zero, their energies agreed within 0.13 meV per atom in nine of ten, but about one magnetic run in fifty ended in another state."}}, "run_times": {"relaxation_and_ground_state": ["The learned potential PET-OMat, first guess at the structure, which DFT may not use (12 atoms): 6 s on 4 vCPUs (AMD EPYC).", "Our DFT code, r²SCAN+rVV10 single point (12 atoms, 3×3×3 k-mesh, spin-polarised): 19 s on 4 vCPUs (Intel Xeon).", "Our DFT code, r²SCAN+rVV10 single point (12 atoms, 5×5×5 k-mesh): 8 s on 16 vCPUs (Intel Xeon).", "Our DFT code, r²SCAN+rVV10 relaxation (12 atoms, 3×3×3 k-mesh, 5 steps): 10 s on 16 vCPUs (Intel Xeon).", "Our DFT code, r²SCAN+rVV10 single point with band energies (12 atoms, 3×3×3 k-mesh, bands at 77 k-points): 8 s on 16 vCPUs (Intel Xeon).", "Our DFT code, r²SCAN+rVV10 single point with band energies, 2 runs (12 atoms, 3×3×3 k-mesh): 23 s (bands at 28 k-points) and 25 s (bands at 10 k-points) on 4 vCPUs (Intel Xeon)."]}}